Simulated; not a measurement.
{"material": "amorphous Y₀.₈Si₀.₂O₁.₆ on monolayer WSe₂", "family": "amorphous insulators on monolayer channels", "design": {"channel": "WSe2", "host": "Y", "guest": "Si", "share": 0.2, "nitrogen": 0}, "what": "band alignment of amorphous Y₀.₈Si₀.₂O₁.₆ and monolayer WSe₂, as the mean of 16 stacks", "method": "A stack is periodic, with one perfect trigonal prismatic sheet of 12 formula units between the two faces of a film of the insulator. The film was melted and quenched alone by the learned potential PET-MAD, with every mass set to 25 u, and four hydrogens on each face, which extra anions balance (two H₂O in an oxide). Restraints kept it within 21 Å, the anions apart, and each hydrogen on an anion near its face. That potential, with D3's dispersion, laid the sheet on the film and set the stack's height. Then r²SCAN+rVV10 relaxed its atoms for up to about eight steps at Γ, and r²SCAN at one other k-point lined up the sheet and the film's middle by the potentials at their atoms. The insulator's edges are medians over 6 cells of the glass alone, which PET-MAD quenched and r²SCAN relaxed. They are from PBE0 with 1/ε∞ of exact exchange, in one snapshot of PET-MAD's zero-point and 300 K vibrations. The sheet is cut from the 2H crystal, as r²SCAN+rVV10 relaxes that. Its edges are the free sheet's in HSE06, each moved as spin–orbit coupling moves r²SCAN's. The code is our DFT code, but for the crystal, the spin–orbit shifts and the glass's ε∞, which are VASP's. The optical permittivity is from r²SCAN in VASP.", "check_against_measurements": {"summary": "This method failed its check, against 20 barriers for holes by photoemission on MoS₂ and WS₂ of one or more layers. A change of insulator was 1.31 eV off (root mean square), where 0.5 was allowed and predicting no change gives 1.28. The values were 1.0 eV off, and the worst, one each of TiO₂ and ZnO, 2.5 eV. Three changes of channel on silica were 0.95 eV off, against 0.57. Six conduction edges by internal photoemission were from 0.4 eV too low to 1.4 eV too high. These figures are from before hydrogen was tethered to the anions in the melt. The channel's gap, which the barrier for electrons subtracts, is unchecked, as are the density, the permittivity and the bonds.", "properties": {}}, "caveats": ["The barriers rest on the dipoles of the film's faces, which the potential and the assumed amount of hydrogen set, and the standard errors leave that out. The potential feels no long-range field, and nothing keeps a film unpolarised. So a stack's barriers are for the film's middle, between faces whose own can differ by 2 eV. An insulator that is grown on a sheet may meet it quite differently, and its screening of the sheet's gap isn't included.", "A stack has a gap if r²SCAN gives it over 0.3 eV at its one k-point. The others are averaged in, and the mean is unsound if they are the majority.", "By our own rule, a cell is partly crystallised if its cations' strongest Bragg peak is over half a perfect crystal's. Glassy ones have 0.15 to 0.4 of it, and some lie between.", "The hybrid's gaps of these glasses can miss those of real films by about 2 eV either way. Silica's is 9.9 eV against a measured 8.9 (Afanas'ev and Stesmans, 2000).", "The quick quench leaves defects in some films, such as molecules of water, or silicon with under four anions."], "percent_of_stacks_with_a_gap": 100.0, "channel_gap_ev": 1.763, "values": {"electron_barrier_ev": 2.664, "hole_barrier_ev": 1.844, "insulator_gap_ev": 6.271, "density_g_cm3": 4.62, "optical_permittivity": 3.504}, "standard_errors_of_sampling": {"electron_barrier_ev": 0.136, "hole_barrier_ev": 0.096, "insulator_gap_ev": 0.09, "density_g_cm3": 0.052, "optical_permittivity": 0.036}, "standard_deviation_between_stacks_ev": 0.252, "with_the_glass_edges_from": {"r2scan": {"electron_barrier_ev": 1.943, "hole_barrier_ev": 0.654}, "hse06": {"electron_barrier_ev": 2.23, "hole_barrier_ev": 1.385}, "dielectric_dependent_pbe0_at_rest": {"electron_barrier_ev": 2.686, "hole_barrier_ev": 1.973}}, "partly_crystallised_but_counted_with_the_rest": {"stacks": "0 of 16", "cells_of_the_glass": "0 of 6"}, "estimate_for_four_sheets": {"how": "No such stack was calculated. Four free sheets' edges are placed by the potentials at their outermost sheet's atoms, in the monolayer's line-up. They are from a 6×6 k-mesh, which can widen the gap by about 0.1 eV.", "electron_barrier_ev": 2.78, "hole_barrier_ev": 1.901, "channel_gap_ev": 1.59}, "definitions": "The barrier for holes is the channel's valence edge less the insulator's, and that for electrons is the insulator's conduction edge less the channel's. By our own rule, the glass's valence edge passes over one filled level for every 20 anions, which in oxides usually puts it 0.2 to 0.7 eV under the highest, and with nitrogen can put it further. Its conduction edge passes over up to as many empty levels that are spread over fewer than ten atoms.", "run_times": ["r²SCAN and HSE06 on the channel in our DFT code, 2 runs (3 to 12 atoms): 24 to 45 s each on 16 vCPUs (AMD EPYC, Intel Xeon).", "melt, quench and vibrations of the glass with PET-MAD, 6 runs (104 atoms): 2,905 to 3,006 s each on 4 vCPUs (AMD EPYC).", "r²SCAN relaxation of the glass in our DFT code, 6 runs (104 atoms): 149 to 583 s each on 16 vCPUs (AMD EPYC, Intel Xeon).", "levels of the glass in our DFT code, once with HSE06 and twice with dielectric-dependent PBE0, 6 runs (104 atoms): 224 to 432 s each on 16 vCPUs (AMD EPYC, Intel Xeon).", "melt and quench of the film with PET-MAD, 16 runs (129 atoms): 1,687 to 2,812 s each on 4 vCPUs (AMD EPYC).", "relaxation of the sheet on the film with PET-MAD and D3, 16 runs (165 atoms): 199 to 352 s each on 4 vCPUs (Intel Xeon).", "r²SCAN+rVV10 relaxation of the stack in our DFT code, 16 runs (165 atoms): 76 to 188 s each on 16 vCPUs (AMD EPYC)."]}